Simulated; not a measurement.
{"formula": "Er5Pt2Bi", "space_group": "I4/mcm", "property": "orbital make-up of the electronic states", "method": {"name": "r²SCAN, with Löwdin's projections of the states", "program": "our DFT code", "known_error": "In our tests on 61 crystals, our DFT code and VASP agreed within 0.05 eV on a centre and 1 point on a share nine times in ten, but another choice of orbitals often changes a share by 10 to 60% of itself, and typically moves a centre by 0.1 eV, or by 0.3 for an early metal's d and 0.7 for a metal's p."}, "notes": ["Our DFT code projects the states on free atoms' orbitals, made orthogonal by Löwdin's method, and our own script averages over energy, so counts and shares are approximate.", "A shell's centre is the mean energy of the middle 80% of its filled states, over all its element's atoms, and its marks are the means around their 10% and 90% points. Its count includes its share of the bonds, so a formally empty shell has one too.", "Energies are from the Fermi level, and states are counted down to −12 eV, or −17 for Er 5d, Bi 6s and Bi 6p. A shell may have gaps between its marks, so its centre is a mean and needn't be a level. Weight in a distant band can pull a mark far out, and the centre too.", "Densities of states are of both spins, and are converged to about 5%, except beside narrow peaks and in dips. Those at the Fermi level are averaged over about 0.1 eV, so beside a steep edge they take in its tail.", "The rest of the states lies in shells that aren't named, such as most elements' outer s, or in no orbital, as between the atoms. Most metals' empty p shells aren't projected on, so their neighbours' counts and shares take in part of that weight.", "The d shell of Er is wide enough to take in part of the neighbours' states, so its weight in the filled states and at the Fermi level can be too high.", "These states are calculated without spin–orbit coupling, which would split Bi 6p and Pt 5d.", "The remaining notes are on the crystal's structure and ground state.", "Er is calculated as trivalent, with its 4f electrons held in the core, so their moment and levels are left out. Its PAW file is pslibrary's, regenerated with an added f projector that was set by agreement with VASP.", "The ground state's values with spin–orbit coupling are our DFT code's without it, plus the changes that VASP finds in r²SCAN, since our DFT code can't add it with our PAW files that hold 4f electrons in the core."], "values": {"filled_shells": {"Er 5d": {"electrons_per_atom": 2.0, "centre_eV": -2.26, "lower_mark_eV": -4.9, "upper_mark_eV": -0.2}, "Pt 5d": {"electrons_per_atom": 8.9, "centre_eV": -3.84, "lower_mark_eV": -4.6, "upper_mark_eV": -2.9}, "Bi 6s": {"electrons_per_atom": 1.6, "centre_eV": -11.48, "lower_mark_eV": -11.6, "upper_mark_eV": -10.0}, "Bi 6p": {"electrons_per_atom": 3.8, "centre_eV": -3.09, "lower_mark_eV": -4.6, "upper_mark_eV": -1.4}}, "states_at_the_fermi_level_per_eV_per_atom": 0.73, "mean_states_per_eV_per_atom_in_ranges_from_the_fermi_level": {"−1.5 to 0 eV": 0.6, "−0.3 to 0 eV": 0.8, "0 to 0.3 eV": 0.82, "0 to 1.5 eV": 0.87}, "shares_at_the_fermi_level_percent": {"Er 5d": 76, "Pt 5d": 4, "Bi 6p": 2, "the rest": 17}, "states_at_the_fermi_level_per_eV_per_atom_of_its_element": {"Er 5d": 0.89, "Pt 5d": 0.13, "Bi 6s": 0.018, "Bi 6p": 0.14}}, "structure": {"cell": {"a": 7.715, "c": 13.523}, "sites": [["Er", "4c", 0, 0, 0], ["Er", "16l", 0.1549, 0.6549, 0.1361], ["Pt", "8h", 0.3601, 0.8601, 0], ["Bi", "4a", 0, 0, 0.25]], "relaxed_in": "r²SCAN", "starting_structure": "a calculated one from the Materials Project"}, "ground_state": {"method": "r²SCAN", "program": "our DFT code", "energy_above_hull_meV_per_atom": 14, "magnetic_order_without_4f_moments": "none"}, "notes_on_the_results": {"notes": ["Within 1.5 eV of the Fermi level the density of states, per eV and atom and averaged over about 0.1 eV, is highest (1.17) at +0.80 eV. Within 1.5 eV of the Fermi level it is lowest (0.30) at −1.35 eV."]}, "run_times": {"this_property": ["Our DFT code, r²SCAN single point with density of states (16 atoms, 6×6×6 k-mesh, 10×10×10 k-mesh for the density of states): 53 s on 16 vCPUs (AMD EPYC)."]}}